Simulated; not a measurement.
{"formula": "MgRhPdZn", "space_group": "F-43m", "property": "plasma frequency and Fermi velocity", "method": {"name": "r²SCAN", "program": "The DFT code and BoltzTraP2 26.3.1", "known_error": "In our tests on 28 metals, its plasma frequencies missed the measured ones by 13% in the median and were mostly too high, most of all in the magnets Fe and FeSn, at 1.7 and 2.6 times the measured."}, "notes": ["BoltzTraP2 interpolated the bands from 120 irreducible k-points. The sums over the Fermi surface are at 300 K, without spin–orbit coupling. The plasma frequency is Drude's, unscreened. All electrons are taken to have one mean free path λ, which isn't calculated. Correlations that make electrons heavier are left out."], "structure": {"cell": {"a": 6.101}, "sites": [["Mg", "4a", 0, 0, 0], ["Rh", "4c", 0.25, 0.25, 0.25], ["Pd", "4d", 0.75, 0.75, 0.75], ["Zn", "4b", 0.5, 0.5, 0.5]], "relaxed_in": "r²SCAN", "starting_structure": "a calculated one from the Open Quantum Materials Database"}, "values": {"plasma_frequency_eV": 5.54, "rms_fermi_velocity_1e5_m_per_s": 7.41, "resistivity_times_mean_free_path_1e-16_ohm_m2": 13.8}, "ground_state": {"method": "r²SCAN", "program": "dft", "energy_above_hull_meV_per_atom": 1, "magnetic_order": "none"}, "notes_on_the_results": {"notes": ["On their own k-mesh, these sums have 0.30 states per eV and atom at the Fermi level."]}, "run_times": {"this_property": ["r²SCAN single point with band energies, 3 runs (4 atoms, 9×9×9 k-mesh): from 7 s (bands at 56 k-points) to 12 s (bands at 320 k-points) on 4 vCPUs (AMD EPYC), summing to 28 s.", "BoltzTraP2, band interpolation and Boltzmann transport, 2 runs (4 atoms, 4 bands): 8 s (56 irreducible k-points) and 8 s (120 irreducible k-points) on 4 vCPUs (AMD EPYC).", "Together these used 2.9 vCPU-minutes."]}}